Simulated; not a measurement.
{"material": "Al0.75Sc0.25N with B on 8.33% of the cation sites, as a (0001) film at 0% biaxial strain", "wanted": "its permittivity, stiffness and piezoelectric constants", "series": ["Wurtzites with 4 B on cation sites, in a cell of 48 formula units, as a film at 0% strain: the host changes", "Al0.75Sc0.25N with 4 X on cation sites, in a cell of 48 formula units, as a film at 0% strain: the element X changes", "Al0.75Sc0.25N with n B on cation sites, in a cell of 48 formula units, as a film at 0% strain: the number n changes", "Al0.75Sc0.25N with 4 B on cation sites, in a cell of 48 formula units, as a film: the strain changes"], "method": "Plane-wave PAW DFT in our DFT code, at 0 K, in a neutral periodic cell of 48 formula units, Al32Sc12B4N48, with a smooth cutoff centred at 570 eV (510 in HSE06). Structures were searched with the learned potential PET-MAD, and relaxed on the forces of r²SCAN+rVV10. The cations are in one fixed quasi-random arrangement. The film is a bulk cell with no surfaces, whose plane is held at this strain from the same composition's stress-free wurtzite phase (positive is tensile). Its height is free. Values in r²SCAN, PBEsol and LDA are each relaxed again in that functional, on its own lattice. Gaps are between the last filled and the first empty level on four k-points that include Γ, after a search for lower electronic states, and HSE06's are on the r²SCAN+rVV10 structures. Optical permittivities and Born charges are by perturbation theory, on k-points that our DFT code refines. The ions' harmonic response, the stiffness and the Berry phases are by finite differences on the k-point (¼, ¼, ¼).", "definitions": "Permittivities are relative and at fixed strain, stiffnesses are at fixed field, and piezoelectric constants are the proper ones. All are those of one domain, with no part from moving walls, hopping defects or a change of phase. Axis 3 is c, from a cation to the anion that it bonds along c, and the tensors are averaged about it. d33f = e33/C33 and e31f = e31 − e33·C13/C33 are a clamped film's, kt² = e33²/(e33² + ε₀·ε33·C33), and the sound speed is the longitudinal one at open circuit. Stiffnesses are the slopes of the stress in the strained state, and C13 is that of σ3. The effective polar frequency is that at which one vibration with all the Born charges' strength would give the ions' part of the permittivity. The shifts are means along axis 3, for a field or a strain along it, and linearity is tested only there. Coordinations are Hoppe's effective ones.", "known_errors": ["Mean errors of r²SCAN+rVV10 against measurements at room temperature, with marks that were set beforehand: undoped wurtzites' stiffness, 5% on 15 values (mark 10%); undoped wurtzites' piezoelectric constants, 17% on 6 values (mark 20%); undoped wurtzites' static permittivity, 8% on 5 values (mark 15%); AlScN's stiffness, 5% on 14 values (mark 10%) and 8% on 6 changes with doping (mark 50%); AlScN's piezoelectric constants e, 10% on 11 values (mark 20%) and 22% on 2 changes with doping (mark 50%); AlScN's piezoelectric constants d, 13% on 7 values (mark 30%); d33 in wurtzite alloys other than AlScN, 57% on 4 values (mark 30%), which misses; their gain in d33, 37% on 6 changes with doping (mark 50%); AlN alloys' coupling, 36% on 7 values (mark 30%) and 65% on 2 changes with doping (mark 50%), which misses; AlN alloys' sound speed, 6% on 5 values (mark 7%) and 20% on 3 changes with doping (mark 50%); AlN alloys' static permittivity, 19% on 8 values (mark 20%); wurtzites' optical permittivity, 12% on 11 values (mark 10%) and 37% on 5 changes with doping (mark 50%), which misses.", "For AlN and its alloys alone, the sizes were off by these amounts: static permittivity −35 to +15% (9 values); constants e −13 to +24% (14 values); constants d −22 to +28% (9 values); coupling −4 to +94% (7 values); stiffness −16 to +14% (19 values); optical permittivity −6 to −3% (3 values).", "Most alloys' measured values are films' or resonators', and laboratories differ by up to about half, so that error may not all be the method's. Strained films, GaN's piezoelectric constants and hosts other than AlN, GaN and ZnO weren't checked against measurements.", "Against denser k-meshes, in three alloys, the semilocal permittivities, stiffnesses and e33 moved by 0.2% at most, and the shears' e by under 2%.", "In 8 polar cells VASP, along our DFT code's patterns of shifts, differed on average by 12.6% in the ions' part of ε33, 1.2% in e33 and 0.3% in C33.", "In 12 nitride alloys, the standard deviation between two or three quasi-random arrangements was 0 to 8% in e33, 1 to 12% in d33f and 0 to 5% in ε33."], "phases": {"wurtzite": {"static_permittivity_33": {"r²SCAN+rVV10": 12.14, "r²SCAN": 12.16, "PBEsol": 13.02, "LDA": 12.81}, "static_permittivity_11": {"r²SCAN+rVV10": 9.71, "r²SCAN": 9.72, "PBEsol": 10.4, "LDA": 10.25}, "optical_permittivity_33": {"r²SCAN+rVV10": 5.09, "r²SCAN": 5.07, "PBEsol": 5.58, "LDA": 5.52}, "optical_permittivity_11": {"r²SCAN+rVV10": 4.89, "r²SCAN": 4.87, "PBEsol": 5.34, "LDA": 5.3}, "e33_C_per_m2": {"r²SCAN+rVV10": 2.24, "r²SCAN": 2.15, "PBEsol": 2.38, "LDA": 2.53}, "e31_C_per_m2": {"r²SCAN+rVV10": -0.6, "r²SCAN": -0.57, "PBEsol": -0.59, "LDA": -0.61}, "e15_C_per_m2": {"r²SCAN+rVV10": -0.26, "r²SCAN": -0.25, "PBEsol": -0.27, "LDA": -0.27}, "d33f_pm_per_V": {"r²SCAN+rVV10": 9.18, "r²SCAN": 8.69, "PBEsol": 10.82, "LDA": 11.3}, "e31f_C_per_m2": {"r²SCAN+rVV10": -1.73, "r²SCAN": -1.63, "PBEsol": -1.88, "LDA": -2.04}, "thickness_coupling_kt2_percent": {"r²SCAN+rVV10": 16.1, "r²SCAN": 14.8, "PBEsol": 18.3, "LDA": 20.1}, "C33_GPa": {"r²SCAN+rVV10": 244, "r²SCAN": 248, "PBEsol": 220, "LDA": 224}, "C11_GPa": {"r²SCAN+rVV10": 304, "r²SCAN": 303, "PBEsol": 284, "LDA": 297}, "C12_GPa": {"r²SCAN+rVV10": 140, "r²SCAN": 137, "PBEsol": 135, "LDA": 144}, "C13_GPa": {"r²SCAN+rVV10": 123, "r²SCAN": 121, "PBEsol": 119, "LDA": 126}, "C44_GPa": {"r²SCAN+rVV10": 101, "r²SCAN": 101, "PBEsol": 94, "LDA": 98}, "sound_speed_along_c_km_per_s": {"r²SCAN+rVV10": 9.36, "r²SCAN": 9.37, "PBEsol": 9.01, "LDA": 9.07}, "gap_eV": {"r²SCAN+rVV10": 2.55, "r²SCAN": 2.57, "PBEsol": 2.19, "LDA": 2.15, "HSE06": 3.38}, "lattice_constants_A": {"r²SCAN+rVV10": [3.206, 4.957], "r²SCAN": [3.21, 4.969], "PBEsol": [3.211, 4.95], "LDA": [3.186, 4.902]}, "what_explains_them_in_r²SCAN+rVV10": {"c_over_a": 1.546, "mean_u": 0.3853, "least_and_most_buckling_of_a_column_A": [0.32, 0.89], "volume_per_cation_site_A3": 22.06, "density_g_per_cm3": 3.322, "by_element": {"Al": {"coordination": 3.9, "bond_A": 1.897, "bader_charge_e": 2.49, "born_charge_11_33_e": [2.62, 2.76], "shift_against_N_pm_per_MV_per_cm": 0.25, "shift_against_N_pm_per_percent_of_strain": 0.94}, "B": {"coordination": 2.9, "bond_A": 1.507, "bader_charge_e": 2.25, "born_charge_11_33_e": [2.18, 2.66], "shift_against_N_pm_per_MV_per_cm": 0.14, "shift_against_N_pm_per_percent_of_strain": 0.72}, "Sc": {"coordination": 4.0, "bond_A": 2.073, "bader_charge_e": 1.88, "born_charge_11_33_e": [3.05, 3.25], "shift_against_N_pm_per_MV_per_cm": 0.43, "shift_against_N_pm_per_percent_of_strain": 2.48}, "N": {"coordination": 3.2, "bond_A": 1.833, "bader_charge_e": -2.32, "born_charge_11_33_e": [-2.69, -2.87]}}, "mean_stress_in_the_plane_GPa": 0.0, "effective_polar_frequency_11_33_per_cm": [605, 534], "ions'_part_of_the_permittivity_33": {"linear": 7.06, "between fields of ±1 MV/cm": 7.04}, "with_the_ions_clamped": {"e33_C_per_m2": -0.53, "C33_GPa": 414}, "ions'_part_of_e33_C_per_m2": {"linear": 2.78, "between strains of ±0.5%": 2.78}}}}, "changes": {"from": "Al0.75Sc0.25N with B on 8.33% of the cation sites, stress-free", "the wurtzite phase's static permittivity along c": {"r²SCAN+rVV10": 0.0, "r²SCAN": 0.0, "PBEsol": 0.0, "LDA": 0.0, "methods_agree_on_the_sign": "too close to tell"}, "the wurtzite phase's e33, in C/m²": {"r²SCAN+rVV10": -0.01, "r²SCAN": 0.0, "PBEsol": 0.0, "LDA": 0.01, "methods_agree_on_the_sign": "too close to tell"}, "the wurtzite phase's d33 with its plane clamped, in pm/V": {"r²SCAN+rVV10": 0.0, "r²SCAN": 0.01, "PBEsol": 0.01, "LDA": 0.03, "methods_agree_on_the_sign": "too close to tell"}, "the wurtzite phase's thickness coupling kt², in %": {"r²SCAN+rVV10": 0.0, "r²SCAN": 0.0, "PBEsol": 0.1, "LDA": 0.1, "methods_agree_on_the_sign": "too close to tell"}, "the wurtzite phase's C33, in GPa": {"r²SCAN+rVV10": 0, "r²SCAN": 0, "PBEsol": 0, "LDA": 0, "methods_agree_on_the_sign": "too close to tell"}}, "r²SCAN+rVV10_structure_of_the_wurtzite_phase": {"cell_A": [[9.618, 0.0, 0.0], [0.0, 11.106, 0.0], [0.0, 0.0, 9.913]], "fractional_positions": {"Al": "0.9998 0.9978 0.0011; 0.1685 0.2469 0.9988; 0.0016 0.1663 0.2488; 0.1585 0.4088 0.2432; 0.9931 0.0051 0.5048; 0.1553 0.2605 0.5041; 0.0033 0.1741 0.7532; 0.0069 0.4864 0.9752; 0.1545 0.9210 0.2612; 0.9832 0.4980 0.4953; 0.1510 0.7521 0.5020; 0.9769 0.6528 0.7438; 0.1562 0.9139 0.7487; 0.3323 0.1718 0.2609; 0.5008 0.4092 0.2498; 0.5137 0.2511 0.4962; 0.3299 0.4974 0.0046; 0.4908 0.7490 0.0008; 0.5049 0.9195 0.2598; 0.5061 0.7501 0.5087; 0.5036 0.9156 0.7479; 0.8480 0.2465 0.9903; 0.6747 0.1611 0.2545; 0.6742 0.0001 0.5064; 0.8368 0.2581 0.4972; 0.6866 0.1719 0.7437; 0.8376 0.7368 0.0043; 0.8389 0.9209 0.2558; 0.6700 0.5035 0.4996; 0.8257 0.7525 0.5003; 0.6655 0.6684 0.7551; 0.8397 0.9134 0.7502", "B": "0.2033 0.3895 0.7682; 0.9947 0.7133 0.2762; 0.8858 0.3945 0.7568; 0.6138 0.5296 0.0213", "Sc": "0.1406 0.7431 0.0032; 0.3310 0.9992 0.0035; 0.5150 0.2605 0.0001; 0.3316 0.9972 0.4871; 0.3379 0.1670 0.7339; 0.5108 0.4198 0.7483; 0.3202 0.6665 0.2508; 0.3250 0.4889 0.4918; 0.3227 0.6613 0.7405; 0.6751 0.9962 0.9901; 0.8356 0.4196 0.2239; 0.6680 0.6733 0.2381", "N": "0.9991 0.0031 0.1938; 0.1691 0.2433 0.1912; 0.9999 0.1682 0.4431; 0.1403 0.4146 0.4317; 0.9984 0.0082 0.6950; 0.1580 0.2731 0.6994; 0.0090 0.1592 0.9427; 0.1828 0.4063 0.9200; 0.0161 0.4843 0.1597; 0.1311 0.7546 0.2196; 0.9893 0.6722 0.4244; 0.1453 0.9141 0.4489; 0.9602 0.4932 0.6833; 0.1372 0.7488 0.6932; 0.9785 0.6476 0.9297; 0.1553 0.9169 0.9394; 0.3302 0.0007 0.2263; 0.5051 0.2415 0.2081; 0.3306 0.1868 0.4572; 0.5156 0.4124 0.4378; 0.3296 0.9838 0.6988; 0.5239 0.2423 0.6858; 0.3355 0.1752 0.9431; 0.5114 0.4494 0.9568; 0.3311 0.4820 0.1992; 0.4892 0.7651 0.1897; 0.3283 0.6773 0.4662; 0.5184 0.9115 0.4490; 0.3018 0.4727 0.7011; 0.5080 0.7553 0.6987; 0.3281 0.6614 0.9599; 0.5004 0.9048 0.9371; 0.6702 0.9961 0.2020; 0.8354 0.2360 0.1828; 0.6767 0.1637 0.4462; 0.8252 0.4182 0.4327; 0.6751 0.0015 0.7011; 0.8484 0.2656 0.6887; 0.6863 0.1726 0.9318; 0.8701 0.3923 0.9029; 0.6453 0.4998 0.1628; 0.8645 0.7532 0.2011; 0.6649 0.6690 0.4418; 0.8346 0.9180 0.4470; 0.6493 0.5236 0.6786; 0.8260 0.7523 0.6914; 0.6583 0.6546 0.9647; 0.8494 0.8987 0.9421"}}, "run_times": ["one phase's search with PET-MAD, and its r²SCAN+rVV10 relaxations in our DFT code, 2 runs (96 atoms): 271 to 345 s each on 8 vCPUs (AMD EPYC).", "one phase's r²SCAN+rVV10 relaxations in our DFT code as a clamped film, with starts and steps from PET-MAD (96 atoms): 155 s on 8 vCPUs (AMD EPYC 9755).", "r²SCAN+rVV10 relaxations and responses to fields and strains, for 1 phase, in our DFT code (96 atoms): 2,154 s on 16 vCPUs (Intel Xeon).", "the phases relaxed again in r²SCAN, in our DFT code, with steps from PET-MAD (96 atoms): 185 s on 8 vCPUs (Intel Xeon).", "r²SCAN relaxations and responses to fields and strains, for 1 phase, in our DFT code (96 atoms): 641 s on 16 vCPUs (Intel Xeon).", "the phases relaxed again in PBEsol, in our DFT code, with steps from PET-MAD (96 atoms): 172 s on 8 vCPUs (Intel Xeon).", "PBEsol relaxations and responses to fields and strains, for 1 phase, in our DFT code (96 atoms): 342 s on 16 vCPUs (AMD EPYC).", "the phases relaxed again in LDA, in our DFT code, with steps from PET-MAD (96 atoms): 164 s on 8 vCPUs (Intel Xeon).", "LDA relaxations and responses to fields and strains, for 1 phase, in our DFT code (96 atoms): 503 s on 16 vCPUs (AMD EPYC 9755).", "HSE06 single points in our DFT code, with a search for lower electronic states (96 atoms): 169 s on 16 vCPUs (Intel Xeon)."]}